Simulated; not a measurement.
{"material": "amorphous La₂O₃", "defect": "interstitial N", "method": "These results are calculated by density functional theory, in the hybrid HSE06 unless a key names another functional. The film is modelled by 6 periodic cells, with no surface, which were chosen from 9 for a low energy and a wide gap. First the learned potential PET-MAD-S 1.6 quenched them from the melt at about 400 K/ps, with springs to keep hot anions from pairing. r²SCAN then aged each by keeping whichever of over 100 local disturbances lowered it, and r²SCAN+rVV10 relaxed it to zero stress. Plain r²SCAN then relaxed its atoms once more. Each site is a random hollow of a cell. The film only relaxes about the defect, and isn't melted or annealed with it, so an impurity that was there during growth may be bonded otherwise. The search can move the defect by a bond or more, and to another place at each charge. Our plane-wave PAW DFT code relaxed each charge at fixed volume and spin, first in r²SCAN (500 eV) from distorted starts and from the neighbouring charges' structures, and then in HSE06 (450 eV) from the best of those, at Γ. Spin–orbit coupling and zero-point motion are left out. Charged cells have Kumagai and Oba's correction, and vertical levels that of Gake et al., both in our own code, with the film's dielectric constants from perturbation theory in r²SCAN, at Γ in one to three of its cells.", "known_error": "In our tests, mostly on vacancies, H and main-group guests in oxides and nitrides, a site's thermodynamic level in HSE06 moved by 0.05 eV in VASP at the same structures (root mean square), by 0.2 in a cell four times as large, and by 0.2 with 60% more starts, which moved a mean of six sites by 0.1. Most hardly moved, and a few by 1 eV or more. Those starts moved HSE06's vertical levels by 0.4 eV, and formation energies in both HSE06 and r²SCAN by 0.2, apart from two sites in Si₃N₄. Where we compared them, HSE06's gaps of such cells lay from about 1.5 eV under measured ones (SiO₂ and AlN) to about 1 over (Nb₂O₅), so whether a level near an edge is in a real film's gap isn't settled.", "check_against_measurements": "In HSE06, eleven vertical levels in amorphous oxides were 0.9 eV from measured absorption, photoemission and detrapping energies (root mean square), which misses our bar of 0.6, though an absorption also has the attraction that these leave out. The error in a change was 1.2 eV, against 2.1 for predicting none. HSE06's thermodynamic levels in two silicate glasses failed against redox potentials in melts: under 80% of pairs were in order, and changes were worse than predicting none. A melt compensates each charge and these cells don't, and the errors follow the defect's charge, by about 1 eV for each unit.", "definitions": "A level is the Fermi level at which two relaxed charges are equal in energy, whatever barrier lies between them. A vertical level keeps the atoms of its first charge, and has no attraction between electron and hole. Each method's edges are its own highest filled and lowest empty levels of the same cell with nothing added. They can be tail states, and they and the film's own traps can lie on the miscoordinated atoms that a fast quench leaves. U is the level at which a charge gains an electron less that at which it loses one. It is given only at sites where every carrier is on or beside the defect, so its mean needn't be the difference of the mean levels. A carrier counts as spread if under about half of it lies in a sphere of 15 atoms' volume. So small a cell can't hold a shallow, hydrogen-like state. A state with no unpaired electron is spin-restricted. Each method has its own state of each charge, which is the lowest that it found, except that one with a spread carrier has to be 0.7 eV lower to count, and one with a carrier trapped elsewhere 0.5 eV. Charges that weren't tried can be lower, as the film itself can trap further carriers. A bond is any contact within 0.45 Å of the covalent radii's sum that no third atom bridges at over 80°. Formation energies have the Fermi level at the method's own valence edge, and exchange atoms with N₂ molecules. They leave out what the glass itself gained, where undoing the defect shows a gain. An atom's spin or share is that in its Voronoi cell.", "charges_tried": ["+1", "0", "−1", "−2", "−3"], "site": "5 of 6", "place_angstrom": [4.84, 12.12, 0.81], "the_host_cells_atoms_by_number_of_bonds_in_r2scan": {"La": {"5": 8, "6": 17, "7": 15, "8": 2}, "O": {"3": 3, "4": 47, "5": 12, "6": 1}}, "structure_before_relaxing_made_from_the_r2scan_host": {"lattice_angstrom": [[12.421, 0.421, 0.186], [0.425, 12.312, 0.241], [0.185, 0.238, 12.143]], "positions_angstrom": {"La1": [4.16, 7.69, 5.84], "La2": [9.65, 11.9, 9.86], "La3": [10.95, 7.91, 4.19], "La4": [7.41, 8.99, 4.88], "La5": [1.46, 9.87, 4.12], "La6": [0.98, 8.54, 7.6], "La7": [1.62, 6.64, 2.17], "La8": [3.49, 9.17, 10.96], "La9": [10.35, 8.55, 9.67], "La10": [2.48, 11.75, 0.96], "La11": [3.89, 10.97, 7.68], "La12": [0.43, 1.17, 6.45], "La13": [2.88, 1.97, 9.9], "La14": [11.09, 0.85, 3.43], "La15": [5.96, 11.67, 10.76], "La16": [8.38, 11.49, 2.75], "La17": [4.83, 6.02, 12.04], "La18": [8.47, 5.75, 6.68], "La19": [6.52, 2.39, 9.13], "La20": [6.88, 8.6, 8.55], "La21": [10.77, 6.17, 0.32], "La22": [4.8, 8.68, 2.32], "La23": [4.47, 5.54, 8.35], "La24": [11.04, 4.44, 4.1], "La25": [4.81, 12.5, 3.65], "La26": [1.34, 4.95, 6.2], "La27": [11.62, 10.38, 1.04], "La28": [1.58, 5.58, 10.2], "La29": [1.01, 11.6, 9.94], "La30": [7.2, 2.44, 3.92], "La31": [7.65, 8.65, 12.23], "La32": [7.83, 6.08, 2.73], "La33": [10.48, 10.85, 6.29], "La34": [9.29, 2.31, 6.63], "La35": [1.57, 3.12, 1.08], "La36": [8.09, 5.39, 10.48], "La37": [11.13, 4.41, 8.86], "La38": [4.08, 2.4, 6.28], "La39": [5.24, 2.47, 0.69], "La40": [7.07, 12.0, 6.69], "La41": [11.02, 2.14, 12.18], "La42": [4.62, 4.96, 3.65], "O43": [3.0, 7.71, 3.79], "O44": [6.21, 4.19, 10.94], "O45": [0.93, 1.55, 11.61], "O46": [8.65, 6.51, 12.48], "O47": [6.22, 6.57, 7.38], "O48": [10.91, 5.13, 6.61], "O49": [0.17, 11.58, 5.33], "O50": [8.94, 6.93, 8.77], "O51": [10.26, 6.12, 2.58], "O52": [5.58, 9.43, 6.55], "O53": [8.47, 3.92, 8.38], "O54": [4.4, 3.28, 8.46], "O55": [2.92, 3.92, 11.28], "O56": [3.86, 4.99, 5.91], "O57": [12.84, 6.0, 4.26], "O58": [6.54, 7.21, 10.6], "O59": [2.16, 9.82, 9.03], "O60": [6.74, 2.1, 6.32], "O61": [6.37, 0.97, 2.03], "O62": [1.81, 2.81, 5.64], "O63": [5.86, 7.16, 4.21], "O64": [1.36, 10.24, 11.85], "O65": [5.23, 9.75, 0.22], "O66": [5.13, 9.86, 9.39], "O67": [8.86, 0.67, 4.42], "O68": [4.46, 12.48, 5.9], "O69": [12.52, 8.84, 2.68], "O70": [11.47, 10.37, 8.65], "O71": [3.43, 11.86, 10.85], "O72": [0.65, 5.27, 0.39], "O73": [5.96, 6.87, 1.39], "O74": [3.56, 6.82, 10.21], "O75": [2.58, 9.47, 6.21], "O76": [9.76, 10.01, 4.17], "O77": [1.96, 0.55, 8.1], "O78": [4.83, 2.62, 4.08], "O79": [1.05, 4.01, 8.54], "O80": [11.15, 2.11, 8.19], "O81": [6.52, 4.14, 2.39], "O82": [6.75, 11.35, 4.43], "O83": [8.04, 13.15, 10.68], "O84": [10.39, 4.28, 11.19], "O85": [0.61, 11.32, 2.32], "O86": [4.95, 1.61, 10.93], "O87": [12.11, 9.07, 5.85], "O88": [11.63, 2.87, 2.13], "O89": [8.2, 9.97, 10.22], "O90": [8.64, 4.17, 4.69], "O91": [7.45, 9.22, 2.36], "O92": [10.29, 12.47, 1.75], "O93": [10.29, 8.6, -0.15], "O94": [3.28, 4.7, 1.86], "O95": [2.38, 6.64, 7.57], "O96": [11.16, 2.42, 5.19], "O97": [3.21, 1.4, 1.52], "O98": [11.44, 12.35, 11.29], "O99": [5.79, 12.6, 8.54], "O100": [9.22, 12.53, 7.67], "O101": [3.27, 7.61, 0.82], "O102": [3.46, 10.71, 2.91], "O103": [8.82, 7.14, 4.86], "O104": [11.84, 6.82, 9.96], "O105": [8.43, 9.8, 6.94], "N106": [4.84, 12.12, 0.81]}}, "gap_in_hse06_ev": 4.7, "gap_in_r2scan_ev": 3.69, "levels": [{"charges": "+1/0", "above_valence_edge_in_hse06_ev": 2.74, "below_conduction_edge_in_hse06_ev": 1.95, "above_valence_edge_in_r2scan_ev": 1.89}, {"charges": "0/−1", "above_valence_edge_in_hse06_ev": 2.62, "below_conduction_edge_in_hse06_ev": 2.08, "above_valence_edge_in_r2scan_ev": 1.84, "notes_on_hse06": ["Here neither charge is the lowest anywhere in the gap."]}, {"charges": "−1/−2", "above_valence_edge_in_hse06_ev": 2.79, "below_conduction_edge_in_hse06_ev": 1.9, "above_valence_edge_in_r2scan_ev": 1.91, "notes_on_hse06": ["Here neither charge is the lowest anywhere in the gap."]}, {"charges": "−2/−3", "above_valence_edge_in_hse06_ev": 2.45, "below_conduction_edge_in_hse06_ev": 2.24, "above_valence_edge_in_r2scan_ev": 1.76}, {"charges": "+1/−1", "above_valence_edge_in_hse06_ev": 2.68, "below_conduction_edge_in_hse06_ev": 2.02, "above_valence_edge_in_r2scan_ev": 1.87}, {"charges": "−1/−3", "above_valence_edge_in_hse06_ev": 2.62, "below_conduction_edge_in_hse06_ev": 2.07, "above_valence_edge_in_r2scan_ev": 1.84}, {"charges": "+1/−3", "above_valence_edge_in_hse06_ev": 2.65, "below_conduction_edge_in_hse06_ev": 2.04, "above_valence_edge_in_r2scan_ev": 1.85}], "vertical_levels": [{"from_charge": "+1", "to_charge": "0", "above_valence_edge_in_hse06_ev": 4.16, "below_conduction_edge_in_hse06_ev": 0.53}, {"from_charge": "0", "to_charge": "+1", "above_valence_edge_in_hse06_ev": 0.89, "below_conduction_edge_in_hse06_ev": 3.81}, {"from_charge": "0", "to_charge": "−1", "above_valence_edge_in_hse06_ev": 3.92, "below_conduction_edge_in_hse06_ev": 0.78}, {"from_charge": "−1", "to_charge": "0", "above_valence_edge_in_hse06_ev": 1.21, "below_conduction_edge_in_hse06_ev": 3.49}, {"from_charge": "−2", "to_charge": "−1", "above_valence_edge_in_hse06_ev": 0.78, "below_conduction_edge_in_hse06_ev": 3.92}, {"from_charge": "−2", "to_charge": "−3", "above_valence_edge_in_hse06_ev": 3.68, "below_conduction_edge_in_hse06_ev": 1.01}, {"from_charge": "−3", "to_charge": "−2", "above_valence_edge_in_hse06_ev": 1.38, "below_conduction_edge_in_hse06_ev": 3.32}], "u_by_charge_in_hse06_ev": {"0": -0.13, "−1": 0.18, "−2": -0.34}, "states_in_hse06": [{"charge": "+1", "unpaired_electrons": 2, "carriers": "on or beside the defect", "lowest_of_the_charges_tried_at_fermi_levels": "below 2.65 eV", "formation_energy_in_hse06_ev": 0.03, "formation_energy_in_r2scan_ev": 0.65, "correction_included_in_hse06_ev": 0.11, "bonds_of_the_added_N": "O at 1.25, La at 2.77, La at 2.84, La at 3.09 Å", "new_bonds_between_anions": ["O83–N106 at 1.25 Å"], "atoms_with_most_spin": [{"atom": "N106", "spin": 1.31}, {"atom": "O83", "spin": 0.55, "from_the_added_atom_angstrom": 1.2, "bonds": "N at 1.25, La at 2.88, La at 2.93 Å"}], "other_minima": [{"uncorrected_energy_over_this_in_hse06_ev": 0.09, "unpaired_electrons": 0}], "unpaired_electrons_tried_in_either_method": [0, 2], "starts": {"HSE06": 2, "r²SCAN": 33}, "largest_force_ev_per_angstrom": 0.038, "relaxed_positions_of_atoms_that_moved_over_0.15_angstrom": {"La2": [9.57, 11.86, 9.68], "La11": [3.8, 10.83, 7.56], "La19": [6.56, 2.54, 9.14], "La21": [10.75, 6.13, 0.48], "O66": [5.15, 10.03, 9.33], "O67": [8.84, 0.8, 4.18], "O68": [4.75, 12.5, 6.15], "O70": [11.31, 10.33, 8.66], "O80": [11.19, 2.26, 8.18], "O83": [8.72, 13.87, 11.53], "O84": [10.47, 4.45, 11.14], "O86": [5.09, 1.63, 10.84], "O89": [8.34, 9.89, 10.26], "O93": [10.51, 8.47, -0.07], "O95": [2.48, 6.67, 7.46], "O98": [11.39, 12.35, 11.14], "O99": [7.21, 12.56, 9.12], "O100": [9.52, 12.54, 7.48], "O104": [12.19, 7.12, 9.42], "N106": [8.08, 12.55, -0.2]}}, {"charge": "0", "unpaired_electrons": 1, "carriers": "on or beside the defect", "formation_energy_in_hse06_ev": 2.78, "formation_energy_in_r2scan_ev": 2.54, "bonds_of_the_added_N": "O at 1.34, La at 2.69, La at 2.80, La at 2.83 Å", "new_bonds_between_anions": ["O83–N106 at 1.34 Å"], "atoms_with_most_spin": [{"atom": "N106", "spin": 0.65}, {"atom": "O83", "spin": 0.27, "from_the_added_atom_angstrom": 1.3, "bonds": "N at 1.34, La at 2.47, La at 2.62 Å"}], "other_minima": [{"uncorrected_energy_over_this_in_hse06_ev": 0.07, "unpaired_electrons": 1}], "unpaired_electrons_tried_in_either_method": [1, 3], "starts": {"HSE06": 3, "r²SCAN": 38}, "largest_force_ev_per_angstrom": 0.01, "relaxed_positions_of_atoms_that_moved_over_0.15_angstrom": {"La39": [5.51, 2.29, 0.53], "O70": [11.34, 10.46, 8.69], "O83": [9.13, 14.07, 11.19], "O84": [10.55, 4.49, 11.11], "O86": [4.97, 1.6, 10.76], "O95": [2.47, 6.71, 7.44], "O97": [3.34, 1.39, 1.42], "O99": [5.96, 12.54, 8.57], "O104": [12.24, 7.37, 9.52], "N106": [7.8, 13.16, -0.78]}}, {"charge": "−1", "unpaired_electrons": 0, "carriers": "on or beside the defect", "formation_energy_in_hse06_ev": 5.39, "formation_energy_in_r2scan_ev": 4.39, "correction_included_in_hse06_ev": 0.0, "bonds_of_the_added_N": "O at 1.47, La at 2.43, La at 2.46, La at 2.49, La at 2.91 Å", "new_bonds_between_anions": ["O83–N106 at 1.47 Å"], "other_minima": [{"uncorrected_energy_over_this_in_hse06_ev": 0.21, "unpaired_electrons": 0}], "unpaired_electrons_tried_in_either_method": [0, 2], "starts": {"HSE06": 2, "r²SCAN": 29}, "largest_force_ev_per_angstrom": 0.018, "relaxed_positions_of_atoms_that_moved_over_0.15_angstrom": {"La2": [9.6, 12.02, 9.98], "La39": [5.49, 2.23, 0.52], "O61": [6.44, 0.93, 2.17], "O83": [8.97, 14.1, 10.97], "O84": [10.52, 4.5, 11.1], "O86": [4.8, 1.61, 10.81], "O95": [2.47, 6.69, 7.44], "O104": [12.19, 7.29, 9.48], "N106": [7.66, 12.95, -0.95]}}, {"charge": "−2", "unpaired_electrons": 1, "carriers": "on or beside the defect", "formation_energy_in_hse06_ev": 8.19, "formation_energy_in_r2scan_ev": 6.3, "correction_included_in_hse06_ev": 0.13, "bonds_of_the_added_N": "La at 2.46, La at 2.50, La at 2.58, La at 2.67 Å", "atoms_with_most_spin": [{"atom": "N106", "spin": 0.88}], "unpaired_electrons_tried_in_either_method": [1], "starts": {"HSE06": 1, "r²SCAN": 29}, "largest_force_ev_per_angstrom": 0.044, "relaxed_positions_of_atoms_that_moved_over_0.15_angstrom": {"La2": [9.32, 12.0, 10.09], "La3": [10.56, 8.35, 3.86], "La4": [7.19, 9.01, 4.94], "La5": [1.27, 9.85, 4.08], "La6": [0.93, 8.39, 7.53], "La8": [3.3, 9.14, 10.96], "La9": [10.52, 8.55, 9.64], "La11": [3.82, 10.81, 7.61], "La13": [2.72, 2.03, 9.87], "La14": [10.91, 0.75, 3.37], "La15": [5.74, 11.67, 11.04], "La16": [8.26, 11.49, 2.52], "La17": [5.12, 6.27, 12.09], "La19": [6.67, 2.48, 9.38], "La21": [10.79, 6.12, 0.51], "La22": [4.59, 8.88, 2.35], "La28": [1.72, 5.59, 10.31], "La29": [0.92, 11.53, 9.83], "La31": [8.07, 8.77, 12.3], "La32": [7.81, 6.27, 2.8], "La34": [9.34, 2.42, 6.79], "La35": [1.38, 3.03, 1.07], "La37": [11.35, 4.56, 8.83], "La39": [5.01, 2.61, 0.78], "La40": [7.31, 12.15, 6.82], "La41": [10.68, 2.12, 11.95], "O44": [6.24, 4.33, 11.04], "O46": [8.68, 6.42, 12.6], "O47": [6.33, 6.52, 7.5], "O48": [11.29, 5.09, 6.55], "O50": [9.13, 6.91, 8.78], "O51": [10.3, 6.16, 2.74], "O52": [5.49, 9.28, 6.65], "O53": [8.59, 4.07, 8.38], "O55": [2.83, 3.77, 11.3], "O57": [13.29, 5.48, 4.06], "O58": [6.75, 7.32, 10.65], "O60": [6.77, 2.18, 6.52], "O61": [6.21, 1.06, 2.16], "O62": [1.92, 2.69, 5.7], "O65": [4.3, 10.17, 0.45], "O67": [8.29, 0.56, 4.51], "O68": [4.95, 12.4, 6.1], "O69": [12.5, 8.74, 2.55], "O71": [3.23, 12.04, 10.73], "O73": [6.12, 7.42, 1.36], "O74": [3.73, 6.75, 10.19], "O76": [10.35, 10.68, 3.8], "O77": [1.95, 0.4, 7.92], "O79": [1.29, 3.97, 8.67], "O80": [11.33, 2.32, 8.18], "O81": [6.45, 4.35, 2.48], "O82": [6.19, 10.61, 3.54], "O83": [9.07, 14.15, 10.83], "O84": [10.52, 4.58, 11.11], "O85": [0.46, 11.32, 2.22], "O87": [12.0, 9.01, 5.77], "O89": [8.49, 9.68, 10.01], "O90": [8.68, 4.19, 4.88], "O91": [8.48, 8.82, 2.56], "O92": [10.09, 12.78, 1.68], "O93": [10.42, 8.4, -0.17], "O94": [3.49, 4.56, 1.69], "O95": [2.52, 6.65, 7.41], "O96": [11.0, 2.31, 5.15], "O98": [11.37, 12.22, 11.26], "O99": [6.99, 12.49, 9.14], "O100": [9.51, 12.56, 7.71], "O102": [3.2, 10.83, 3.07], "O103": [8.74, 7.28, 4.98], "O104": [12.3, 7.05, 9.44], "O105": [8.41, 9.98, 6.67], "N106": [7.78, 10.98, 0.12]}}, {"charge": "−3", "unpaired_electrons": 0, "lowest_of_the_charges_tried_at_fermi_levels": "above 2.65 eV", "formation_energy_in_hse06_ev": 10.64, "formation_energy_in_r2scan_ev": 8.06, "correction_included_in_hse06_ev": 0.31, "bonds_of_the_added_N": "La at 2.29, La at 2.39, La at 2.41, La at 2.55 Å", "unpaired_electrons_tried_in_either_method": [0], "starts": {"HSE06": 1, "r²SCAN": 13}, "largest_force_ev_per_angstrom": 0.018, "relaxed_positions_of_atoms_that_moved_over_0.15_angstrom": {"La1": [4.02, 7.66, 5.75], "La2": [9.2, 11.96, 10.26], "La3": [10.53, 8.34, 3.84], "La4": [7.18, 9.02, 4.86], "La5": [1.23, 9.88, 4.02], "La6": [0.96, 8.53, 7.44], "La8": [3.24, 9.18, 10.91], "La9": [10.54, 8.52, 9.59], "La10": [2.32, 11.77, 0.9], "La13": [2.74, 2.04, 9.86], "La14": [10.8, 0.74, 3.43], "La15": [5.74, 11.67, 11.1], "La16": [8.12, 11.48, 2.26], "La17": [5.08, 6.29, 12.04], "La19": [6.67, 2.48, 9.35], "La22": [4.55, 8.9, 2.3], "La28": [1.72, 5.57, 10.35], "La29": [0.8, 11.59, 9.84], "La30": [7.18, 2.52, 4.07], "La31": [8.04, 8.79, 12.2], "La32": [7.81, 6.3, 2.72], "La34": [9.42, 2.32, 6.79], "La35": [1.35, 3.02, 1.1], "La37": [11.34, 4.46, 8.9], "La39": [5.0, 2.61, 0.76], "La40": [7.34, 12.16, 6.9], "La41": [10.64, 2.15, 12.02], "O43": [2.87, 7.81, 3.73], "O44": [6.22, 4.32, 11.08], "O45": [0.76, 1.65, 11.62], "O47": [6.35, 6.44, 7.5], "O48": [11.3, 5.11, 6.63], "O50": [9.09, 6.91, 8.75], "O52": [5.48, 9.23, 6.64], "O53": [8.7, 4.02, 8.37], "O55": [2.84, 3.79, 11.34], "O57": [13.24, 5.52, 4.06], "O58": [6.72, 7.29, 10.61], "O60": [6.78, 2.18, 6.62], "O61": [6.19, 1.08, 2.23], "O64": [1.18, 10.23, 11.71], "O65": [4.17, 10.19, 0.42], "O67": [8.59, 0.75, 4.8], "O68": [5.06, 12.36, 6.04], "O69": [12.48, 8.75, 2.53], "O70": [11.65, 10.35, 8.56], "O71": [3.08, 12.06, 10.68], "O73": [6.07, 7.42, 1.31], "O74": [3.7, 6.81, 10.14], "O76": [10.35, 10.66, 3.82], "O77": [2.39, 0.68, 7.71], "O79": [1.3, 4.01, 8.66], "O80": [11.51, 2.17, 8.24], "O81": [6.5, 4.33, 2.6], "O82": [6.12, 10.58, 3.45], "O83": [9.0, 14.18, 10.86], "O84": [10.45, 4.46, 11.15], "O85": [0.4, 11.34, 2.21], "O87": [11.98, 9.01, 5.76], "O88": [11.48, 2.94, 2.17], "O89": [8.54, 9.6, 9.88], "O90": [8.75, 4.1, 4.93], "O91": [8.46, 8.79, 2.52], "O92": [10.0, 12.82, 1.71], "O93": [10.37, 8.46, -0.21], "O94": [3.53, 4.55, 1.7], "O95": [2.41, 6.71, 7.39], "O98": [11.33, 12.22, 11.3], "O99": [6.94, 12.48, 9.17], "O100": [9.5, 12.51, 7.86], "O102": [3.15, 10.85, 3.05], "O103": [8.71, 7.24, 4.95], "O104": [12.04, 6.76, 9.94], "O105": [8.39, 10.0, 6.58], "N106": [7.62, 10.93, 0.1]}}]}